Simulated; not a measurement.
{"material": "amorphous SiO₂/largely crystalline HfO₂ with an oxide layer of 75% Al and 25% Sc", "family": "dipole layers between amorphous silica and largely crystalline hafnia", "design": {"dopant": "Sc", "codopant": "Al", "share": 75}, "added_cations_1e14_per_cm2": {"Al": 5.44, "Sc": 1.81}, "method": "Learned potentials made this structure. NEP89 quenched the two films, and PET-MAD relaxed them, and then, with every mass set to 25 u, melted the middle of the stack at 5000 K, held it at 3200 K for 4.5 ps, cooled it to 1400 K in 9 ps and then to 100 K, and relaxed it. r²SCAN at 500 eV (PAW, Γ point, dipole correction) then relaxed it for up to 12 steps, towards 0.12 eV/Å. Atoms tagged 0 stayed where the potentials put them, and those tagged 2 moved as one body. The undoped stacks' and crystalline oxides' values were calculated beforehand in the DFT code, with the same PAW files. A threshold shift is the vacuum step of a blank, which is the same stack with a layer of HfO₂, less this stack's.", "check_against_measurements": "This method missed its check: for six elements, differences between mean shifts were 0.32 V off, where 0.25 was allowed and predicting no change gives 0.44. That supports a large change's direction, and not its size. The other quantities are unchecked. Measured with Al alone, in other stacks: +40 mV for each 10¹⁴/cm² (Suarez-Segovia et al., IEEE Electron Device Letters), and +0.12 V for 0.56 nm of its oxide (Zheng et al., IEEE Transactions on Electron Devices, 2022). Measured with Sc alone, in other stacks: −0.05 V for a whole film of its oxide, with fixed charge taken out (Adachi et al., ECS Transactions 11(4), 157, 2007).", "limits": "There is no silicon channel, gate metal or fixed charge, and the layer was put at the interface by hand. The potentials have no explicit long-range electrostatics. PET-MAD's energies favour large dipoles more than r²SCAN's do, so it probably exaggerates differences between layers. The slab's free faces can set its gap. The melt's height is fixed by an assumed volume for each oxide, which the added thickness mostly repeats.", "note": "This is one small glass. Its step scatters from glass to glass by 0.6 to 1.2 V, depending on the layer, so only the mean of many is a prediction. A state's shares are as the DFT code divides it among the atoms, and another division would give other shares.", "zero_of_the_shifts": "The blank only adds HfO₂ to HfO₂, which should shift nothing, yet its vacuum step lies 0.26 ± 0.05 V from that of the stack with no layer, for an unknown cause. So the zero of these shifts is unsure by about that much, and those from the blank were mostly more negative than the measured ones.", "threshold_shift_of_all_cells_V": {"mean": 0.098, "standard_error": 0.076, "cells": 128, "mean_from_the_stack_with_no_layer": 0.363}, "r2SCAN": {"vacuum_step_hafnia_less_silica_eV": -1.451, "slab_gap_eV": 4.075, "highest_filled_state_shares": {"O": 0.94, "Si": 0.01, "Hf": 0.03, "Al": 0.01, "Sc": 0.01}, "lowest_empty_state_shares": {"O": 0.39, "Si": 0.0, "Hf": 0.61, "Al": 0.0, "Sc": 0.0}, "threshold_shift_V": 0.082, "largest_force_left_eV_per_angstrom": 0.096, "dopants": {"Al": {"effective_coordination_number": 4.39, "oxygen_bond_angstrom": 1.812, "share_of_its_oxygens_on_Si": 0.48, "share_of_its_oxygens_on_Hf": 0.67}, "Sc": {"effective_coordination_number": 4.63, "oxygen_bond_angstrom": 2.102, "share_of_its_oxygens_on_Si": 0.27, "share_of_its_oxygens_on_Hf": 0.64}}, "Si_O_Si_bridges": 41, "oxygens_on_one_Si": 14, "O_O_bonds": 0}, "structure_from_the_learned_potentials": {"cell_angstrom": [10.5, 10.5, 28.0], "elements": "O O Si O O O O Si Si O O Si O O O Si O O Si Si Si O O Si O O O Si O O Si Si O O O O O Si Si O O O Si Si O O Si O O Si O O O O O O O O O Si O Si Si O O O O Si Si O O Si Hf O O O Hf Hf O O O Hf O Hf O Hf Hf O O Hf Hf O O O O Hf O O O O Hf Hf O Hf Hf O O O O O O O O O Hf Hf Hf Hf O O O O O Hf O O Hf O O O O Hf O O O Hf Hf O O O Hf O O O O Al Al O O O O O Sc Al Sc O Al O Al O O O O Al", "tags": "10001011101011000110110111110011001110110101000100010101111001010000100011221212111121222222212221121212211211221112122212211111111212221122122111111111111111111111", "positions_angstrom": [[7.533, 2.258, 12.368], [0.514, 7.755, 7.884], [7.578, 5.099, 5.922], [5.448, 2.96, 7.276], [7.529, 8.93, 12.749], [6.96, 9.418, 5.705], [0.348, 5.915, 11.911], [8.247, 2.769, 10.996], [2.788, 0.443, 9.447], [1.35, 4.02, 5.338], [2.255, 9.053, 12.665], [0.034, 3.964, 6.322], [1.533, 1.274, 10.145], [9.817, 8.393, 11.389], [3.249, 5.728, 5.568], [6.077, 6.374, 8.176], [7.47, 6.648, 5.348], [9.873, 6.315, 9.612], [0.999, 2.581, 10.954], [3.808, 7.034, 6.332], [8.731, 9.547, 11.804], [9.875, 2.674, 10.979], [5.039, 7.69, 5.503], [6.122, 8.827, 13.584], [2.806, 6.752, 13.671], [9.51, 0.2, 12.625], [7.543, 1.957, 9.813], [7.369, 2.594, 13.937], [6.71, 7.757, 7.609], [0.316, 5.029, 7.514], [7.917, 0.555, 9.145], [3.494, 10.04, 12.28], [4.504, 6.445, 7.706], [2.979, 3.756, 7.409], [5.899, 2.378, 14.633], [3.573, 10.254, 10.669], [7.763, 4.247, 10.637], [4.164, 3.02, 8.233], [9.731, 6.794, 11.162], [8.266, 7.657, 17.174], [4.05, 3.232, 5.085], [2.095, 6.06, 9.09], [5.555, 2.891, 5.67], [1.898, 8.111, 13.938], [9.461, 0.794, 8.516], [3.743, 1.508, 8.642], [9.966, 0.881, 6.986], [6.211, 6.23, 9.792], [0.534, 10.145, 6.674], [2.902, 4.169, 5.818], [2.411, 9.718, 8.413], [5.684, 7.212, 13.798], [6.595, 4.036, 5.158], [8.318, 1.633, 14.845], [0.008, 2.388, 6.71], [6.03, 5.333, 12.359], [1.672, 3.895, 10.284], [8.197, 6.5, 11.634], [1.52, 2.842, 12.508], [0.559, 6.25, 8.524], [9.084, 4.483, 5.756], [7.008, 5.58, 11.054], [1.488, 8.949, 7.328], [4.188, 4.07, 9.501], [8.576, 0.774, 6.176], [6.12, 1.372, 5.495], [6.996, 5.216, 7.457], [7.029, 0.372, 6.431], [2.887, 4.961, 9.998], [2.605, 8.134, 6.442], [6.599, 0.377, 8.055], [6.583, 7.89, 5.984], [1.471, 1.971, 16.901], [8.19, 6.374, 14.862], [6.519, 5.524, 22.907], [1.6, 0.276, 21.101], [1.728, 5.014, 12.957], [2.711, 9.023, 21.383], [8.089, 0.048, 17.292], [9.377, 3.774, 20.902], [5.692, 4.977, 15.475], [1.532, 5.45, 17.596], [2.98, 0.48, 17.188], [9.357, 3.74, 18.686], [4.077, 2.026, 22.871], [1.963, 9.157, 17.297], [0.125, 0.272, 22.488], [4.13, 0.276, 20.907], [9.326, 2.025, 22.862], [2.714, 2.025, 21.392], [7.961, 5.523, 21.379], [9.324, 5.528, 22.858], [6.521, 9.019, 22.907], [2.965, 1.994, 19.359], [1.268, 2.024, 22.915], [5.376, 0.27, 22.492], [4.128, 3.773, 20.908], [0.383, 7.564, 13.992], [0.185, 2.142, 18.647], [6.847, 3.771, 21.1], [4.175, 7.091, 18.758], [5.374, 7.27, 22.485], [8.196, 4.235, 17.032], [5.375, 3.772, 22.493], [7.963, 2.022, 21.384], [8.072, 5.568, 19.209], [0.592, 4.492, 14.397], [1.598, 3.774, 21.101], [2.649, 3.781, 17.421], [3.266, 9.039, 19.055], [9.375, 7.272, 20.896], [6.847, 0.272, 21.097], [2.79, 7.079, 17.278], [5.22, 2.199, 18.007], [4.277, 0.501, 18.71], [0.122, 3.773, 22.49], [9.484, 7.812, 15.382], [2.711, 5.525, 21.385], [1.267, 5.526, 22.909], [9.379, 0.277, 20.9], [2.856, 5.512, 19.304], [4.125, 7.271, 20.901], [6.52, 2.02, 22.911], [4.098, 3.641, 18.792], [5.948, 7.603, 18.032], [8.24, 2.061, 19.252], [9.439, 0.462, 18.707], [5.731, 10.103, 17.693], [9.463, 9.676, 15.216], [0.51, 0.138, 17.364], [5.244, 5.253, 18.44], [0.122, 7.273, 22.482], [0.136, 5.426, 19.0], [1.594, 7.274, 21.09], [4.077, 9.021, 22.857], [7.961, 9.022, 21.377], [9.463, 4.679, 15.473], [10.426, 6.311, 16.469], [6.845, 7.273, 21.09], [1.269, 9.02, 22.907], [9.456, 7.175, 18.808], [9.326, 9.024, 22.852], [4.076, 5.526, 22.862], [0.494, 8.276, 18.368], [3.275, 0.896, 13.068], [6.731, 5.646, 14.138], [7.141, 8.977, 17.854], [3.325, 5.686, 11.384], [3.783, 4.493, 13.588], [6.298, 9.661, 14.958], [8.047, 9.99, 10.36], [3.073, 2.606, 15.266], [6.577, 0.718, 16.14], [9.724, 0.608, 14.332], [6.804, 5.756, 17.381], [8.272, 9.014, 19.302], [4.36, 6.05, 12.876], [4.905, 9.351, 12.663], [2.186, 1.898, 13.915], [2.134, 8.876, 15.344], [0.197, 3.775, 16.875], [0.749, 1.435, 14.9], [7.9, 4.128, 14.091], [4.548, 3.611, 14.907]]}, "structure_after_r2SCAN": {"cell_angstrom": [10.5, 10.5, 28.0], "elements": "O O Si O O O O Si Si O O Si O O O Si O O Si Si Si O O Si O O O Si O O Si Si O O O O O Si Si O O O Si Si O O Si O O Si O O O O O O O O O Si O Si Si O O O O Si Si O O Si Hf O O O Hf Hf O O O Hf O Hf O Hf Hf O O Hf Hf O O O O Hf O O O O Hf Hf O Hf Hf O O O O O O O O O Hf Hf Hf Hf O O O O O Hf O O Hf O O O O Hf O O O Hf Hf O O O Hf O O O O Al Al O O O O O Sc Al Sc O Al O Al O O O O Al", "tags": "10001011101011000110110111110011001110110101000100010101111001010000100011221212111121222222212221121212211211221112122212211111111212221122122111111111111111111111", "positions_angstrom": [[7.553, 2.213, 12.252], [0.514, 7.755, 7.884], [7.578, 5.099, 5.922], [5.448, 2.96, 7.276], [7.582, 8.907, 12.769], [6.96, 9.418, 5.705], [0.377, 5.958, 11.858], [8.256, 2.798, 10.907], [2.784, 0.45, 9.423], [1.35, 4.02, 5.338], [2.338, 8.868, 12.506], [0.034, 3.964, 6.322], [1.523, 1.32, 10.052], [9.805, 8.417, 11.294], [3.249, 5.728, 5.568], [6.077, 6.374, 8.176], [7.47, 6.648, 5.348], [9.855, 6.308, 9.585], [0.997, 2.552, 10.954], [3.808, 7.034, 6.332], [8.739, 9.557, 11.778], [9.887, 2.721, 10.877], [5.039, 7.69, 5.503], [6.12, 8.805, 13.526], [2.732, 6.626, 13.666], [9.54, 0.198, 12.592], [7.559, 2.015, 9.705], [7.358, 2.56, 13.814], [6.71, 7.757, 7.609], [0.316, 5.029, 7.514], [7.913, 0.572, 9.129], [3.513, 9.959, 12.229], [4.504, 6.445, 7.706], [2.979, 3.756, 7.409], [5.875, 2.341, 14.472], [3.568, 10.291, 10.645], [7.778, 4.279, 10.587], [4.164, 3.02, 8.233], [9.737, 6.81, 11.132], [8.163, 7.643, 16.988], [4.05, 3.232, 5.085], [2.085, 6.019, 9.065], [5.555, 2.891, 5.67], [1.862, 8.024, 13.815], [9.461, 0.794, 8.516], [3.743, 1.508, 8.642], [9.966, 0.881, 6.986], [6.212, 6.255, 9.782], [0.534, 10.145, 6.674], [2.902, 4.169, 5.818], [2.411, 9.718, 8.413], [5.638, 7.206, 13.716], [6.595, 4.036, 5.158], [8.304, 1.644, 14.76], [0.008, 2.388, 6.71], [6.01, 5.325, 12.29], [1.772, 3.958, 10.549], [8.205, 6.51, 11.62], [1.432, 2.654, 12.525], [0.559, 6.25, 8.524], [9.084, 4.483, 5.756], [7.017, 5.599, 11.028], [1.488, 8.949, 7.328], [4.192, 4.068, 9.5], [8.576, 0.774, 6.176], [6.12, 1.372, 5.495], [6.996, 5.216, 7.457], [7.029, 0.372, 6.431], [2.942, 5.014, 10.004], [2.605, 8.134, 6.442], [6.599, 0.377, 8.055], [6.583, 7.89, 5.984], [1.4, 1.961, 16.891], [8.121, 6.344, 14.706], [6.396, 5.506, 22.713], [1.477, 0.258, 20.907], [1.73, 4.884, 12.801], [2.588, 9.004, 21.189], [7.975, 0.05, 17.122], [9.254, 3.756, 20.708], [5.61, 4.934, 15.3], [1.423, 5.451, 17.437], [2.899, 0.428, 16.991], [9.234, 3.739, 18.503], [3.954, 2.008, 22.677], [1.859, 9.127, 17.129], [0.002, 0.254, 22.294], [4.007, 0.258, 20.713], [9.203, 2.007, 22.668], [2.591, 2.007, 21.198], [7.838, 5.505, 21.185], [9.201, 5.51, 22.664], [6.398, 9.0, 22.713], [2.819, 1.983, 19.129], [1.145, 2.006, 22.721], [5.253, 0.252, 22.298], [4.005, 3.754, 20.714], [0.306, 7.614, 13.842], [0.05, 2.152, 18.524], [6.724, 3.753, 20.906], [4.074, 7.071, 18.569], [5.252, 7.252, 22.291], [8.102, 4.234, 16.845], [5.252, 3.754, 22.299], [7.84, 2.004, 21.191], [7.944, 5.561, 19.018], [0.548, 4.478, 14.242], [1.475, 3.756, 20.908], [2.557, 3.798, 17.254], [3.158, 9.021, 18.878], [9.252, 7.254, 20.702], [6.724, 0.254, 20.904], [2.695, 7.063, 17.106], [5.106, 2.172, 17.792], [4.153, 0.47, 18.53], [-0.0, 3.755, 22.296], [9.393, 7.808, 15.197], [2.588, 5.507, 21.191], [1.144, 5.508, 22.715], [9.256, 0.259, 20.706], [2.752, 5.497, 19.122], [4.002, 7.253, 20.707], [6.397, 2.002, 22.717], [4.012, 3.632, 18.596], [5.83, 7.594, 17.813], [8.104, 2.057, 19.065], [9.304, 0.45, 18.55], [5.633, 10.092, 17.582], [9.49, 9.678, 15.202], [0.451, 0.124, 17.345], [5.14, 5.244, 18.249], [-0.001, 7.255, 22.288], [0.015, 5.416, 18.832], [1.471, 7.256, 20.896], [3.954, 9.003, 22.664], [7.838, 9.004, 21.183], [9.415, 4.666, 15.312], [10.338, 6.317, 16.288], [6.722, 7.254, 20.896], [1.146, 9.002, 22.713], [9.342, 7.166, 18.625], [9.204, 9.006, 22.659], [3.953, 5.508, 22.669], [0.406, 8.222, 18.212], [3.221, 0.727, 13.124], [6.689, 5.603, 14.012], [7.034, 8.958, 17.639], [3.399, 5.856, 11.291], [3.762, 4.409, 13.374], [6.254, 9.631, 14.907], [8.008, 10.046, 10.378], [3.083, 2.585, 15.156], [6.439, 0.758, 16.056], [9.702, 0.601, 14.306], [6.713, 5.756, 17.195], [8.142, 8.997, 19.11], [4.319, 6.056, 12.83], [4.983, 9.361, 12.531], [2.156, 1.783, 13.921], [2.098, 8.853, 15.183], [0.107, 3.771, 16.739], [0.713, 1.406, 14.915], [7.859, 4.1, 13.947], [4.511, 3.558, 14.728]]}, "run_times": ["melt and quench of 2 cells with the learned potential PET-MAD, 64 runs (164 atoms): 2,439 to 7,395 s each on 4 vCPUs (AMD EPYC, Intel Xeon).", "r²SCAN relaxation, 128 runs (164 atoms): 96 to 941 s each on 16 vCPUs (AMD EPYC, Intel Xeon).", "HSE06 single point, 4 runs (164 atoms): 360 to 808 s each on 16 vCPUs (AMD EPYC, Intel Xeon)."]}